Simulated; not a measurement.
{"formula": "CsCr3Se3", "space_group": "P6_3/m", "property": "electric field gradients and quadrupole couplings", "method": {"name": "r²SCAN", "program": "dft", "known_error": "In our tests on 74 crystals, none a known magnet or with a U, 83 quadrupole couplings lay typically 10% from the measured ones, but small ones can be far off, and in four salts with nearly degenerate d orbitals Fe's Mössbauer splittings were mostly 1.6 to 3 times too large."}, "notes": ["The gradients are for atoms at rest. Vzz is the tensor's principal value of largest size. A coupling is the size of eQVzz/h, for the isotope's tabulated quadrupole moment Q (Stone, IAEA, INDC(NDS)-0833, 2021).", "The gradients are those of the magnetic state, whose order, uneven filling of the orbitals or slight distortion can give a site a gradient or an asymmetry that the structure's symmetry forbids. Where it makes a site's atoms differ, the largest is given. An NQR line leaves out the hyperfine field of that order, which would split it.", "The remaining notes are on the crystal's structure and ground state.", "r²SCAN can choose the wrong magnetic order, or give one to a crystal that really has none."], "caution": "Some of these results are doubtful; see the notes after them.", "values": {"sites": {"Cs": {"Vzz_1e21_V_per_m2": 6.05, "asymmetry": 0.0, "isotope": "133Cs", "quadrupole_coupling_size_MHz": 0.502, "highest_NQR_line_MHz": 0.107}, "Cr": {"Vzz_1e21_V_per_m2": 2.71, "asymmetry": 0.87, "Vzz_axis": "at right angles to c (towards a neighbouring Se)", "isotope": "53Cr", "quadrupole_coupling_size_MHz": 9.83, "highest_NQR_line_MHz": 5.5}, "Se": {"Vzz_1e21_V_per_m2": -6.2, "asymmetry": 0.36}}}, "structure": {"cell": {"a": 9.642, "c": 4.542}, "sites": [["Cs", "2c", "1/3", "2/3", 0.25], ["Cr", "6h", 0.0294, 0.1935, 0.25], ["Se", "6h", 0.3251, 0.2749, 0.25]], "relaxed_in": "r²SCAN", "starting_structure": "a guess, made by putting other elements into another crystal's structure, and relaxing or resizing it with learned potentials"}, "ground_state": {"method": "r²SCAN", "program": "dft", "energy_above_hull_meV_per_atom": 0, "magnetic_order": "antiferromagnetic"}, "notes_on_the_results": {"notes": ["By Löwdin's projections, Cr's d orbitals hold 4.93 electrons, and dxy + dx²−y² − (dxz + dyz)/2 − dz² is +0.24, with z along the axis of Vzz. These counts move charge from anions to cations, so they compare only between sites with like neighbours, and to about 0.03 electron. A positive imbalance makes Vzz more positive, but uneven p orbitals, which aren't counted, often outweigh it.", "Where the asymmetry is near 1, Vzz's sign and axis say little.", "The remaining notes are on the crystal's structure and ground state.", "Without a U, the gap in r²SCAN of a compound with moments on an open d shell can be several times too narrow."]}, "run_times": {"this_property": ["r²SCAN single point with electric field gradients (14 atoms, 128 k-points, spin-polarised): 34 s on 16 vCPUs (Intel Xeon).", "r²SCAN single point (14 atoms, 128 k-points, spin-polarised): 50 s on 16 vCPUs (Intel Xeon).", "Together these used 22 vCPU-minutes."]}}